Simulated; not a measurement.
{"formula": "RbNaO", "space_group": "P4/nmm", "property": "band gap", "method": {"name": "HSE06, without phonons or spin–orbit coupling, but for the values that name the coupling", "program": "dft", "known_error": "In our tests on 150 semiconductors to which it gave 1 to 4 eV, HSE06 missed the measured gap by 0.3 eV on average, and was up to about 1 eV too narrow in ionic ones."}, "caution": "The crystal's structure or ground state is in some doubt; see the notes after the results.", "structure": {"origin_choice": 2, "cell": {"a": 4.05, "c": 6.498}, "sites": [["Rb", "2c", 0.25, 0.25, 0.357], ["Na", "2a", 0.75, 0.25, 0], ["O", "2c", 0.25, 0.25, 0.8063]], "relaxed_in": "r²SCAN", "starting_structure": "a calculated one from the Materials Project"}, "values": {"band_gap_eV": 3.68, "gap_type": "indirect", "valence_top_at": "Z", "conduction_bottom_at": "Γ", "least_direct_gap_eV": 3.8, "least_direct_gap_at": "Γ", "band_gap_with_spin_orbit_eV": 3.66}, "ground_state": {"method": "r²SCAN", "program": "dft", "energy_above_hull_meV_per_atom": 0, "band_gap_eV": 2.92, "magnetic_order": "none"}, "notes_on_the_results": {"notes": ["The gap with spin–orbit coupling is HSE06's, less the 0.02 eV that the coupling takes from the gap in r²SCAN on this structure.", "The remaining notes are on the crystal's structure and ground state.", "Learned potentials relaxed some other structures of this formula and put them higher, and DFT didn't calculate them, so one may still be lower."]}, "run_times": {"this_property": ["HSE06 single point with band energies (6 atoms, 108 k-points, bands at 4 k-points): 7 s on 16 vCPUs (AMD EPYC).", "r²SCAN+SOC single point with band energies (6 atoms, 96 k-points, with a search for the band edges over many further k-points): 5 s on 16 vCPUs (AMD EPYC).", "Together these used 3.2 vCPU-minutes.", "Of these, the runs added for a study of the band edges with spin–orbit coupling (methods run: r²SCAN+SOC) used 80 vCPU-seconds.", "A calculation may also rest on runs that weren't added for it."]}}